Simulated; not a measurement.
{"step": "Rh(CF3C(O)CC(CF3)O)(CO)2* → Rh(CO)2* + CF3C(O)CC(CF3)O*", "face": "Rh(100)", "about": "Part of a network of reactions for the thermal atomic layer deposition of Rh on itself. The slab was cut from the crystal at rev-vdW-DF2's lattice (a = 3.811 Å), and is 7.6 Å thick, with its lowest 60% of atoms held. In rev-vdW-DF2 its surface energy is 14% above that of the lowest face that was tried, (111). In rev-vdW-DF2's tests of this slab with Cl, CO and an adatom, a finer k-mesh than the energies' moved an energy of adsorption by up to 0.01 eV (0.6%), a wider cell (where the site was the same) by 0.007 eV (0.4%), and more held layers by 0.02 eV (1.1%), where the percentages are of those energies' mean size.", "method": "Plane-wave PAW DFT in our DFT code. rev-vdW-DF2 made the structures and vibrations, from starts that learned potentials proposed, and r²SCAN+rVV10, optB88-vdW and RPBE are single points on those structures. optB88-vdW is close kin to rev-vdW-DF2, so their agreement shows little, and RPBE has no dispersion, so it binds large fragments too weakly. A star marks what is adsorbed. Each fragment is alone in its cell on a clean face, where a film that grows is crowded and rough. Energies are electronic, with no zero-point energy unless they say so. The slab is Rh125, with its lowest 75 atoms held, in a cell of 1.82 nm² by 25 Å, with a dipole correction. Its k-mesh is 2×2 shifted for structures and 3×3 shifted for energies, which are extrapolated from a Gaussian smearing of 0.2 eV. Each energy had a search for lower electronic states. rev-vdW-DF2's also tested for a magnet, and the other methods have spin only where it found one. Wavenumbers are with the slab held still, so by the reduced mass the stretch of a bond to one of its atoms is too low, by up to about half where that atom is much the lighter. Reactants and products are each at their lowest found, and apart, from runs that aren't among those timed here. Atoms count as bonded within 1.22 times the sum of their covalent radii plus 0.1 Å, and hollows of different stacking aren't told apart.", "search": "The learned potential PET-MAD began 64 scans, and refined the lowest, which it also tried at 24 other places. Another learned potential climbed from 32 copies of the lowest tops. DFT tried 3 of the lowest paths, and a lower one may exist. Moves between sites and conformers are taken to be faster than the step. One calculator jumped between all these structures, which is the likely cause of any warning on its trajectory's energy.", "known_errors": ["Against 15 barriers of small molecules on Ru, Rh, Ir and NiAl, derived from measurements (three are those of functionals that match molecular beams, one of them RPBE), the mean absolute error was 0.41 eV (46% of the mean size) in rev-vdW-DF2, 0.50 (55%) in r²SCAN+rVV10, 0.35 (39%) in optB88-vdW and 0.16 (18%) in RPBE. On average rev-vdW-DF2 put the 7 from the gas 0.56 eV (77%) too low, the 5 splittings on the surface 0.29 eV (31%) too low and the 3 recombinations 0.28 eV (22%) too high. In rev-vdW-DF2, 29 differences between them of over 0.2 eV (0.87 on average) were 58% off, and 86% had the right sign. So rev-vdW-DF2 missed our pass mark (0.2 eV and 25%, with differences under 50% off and 85% right in sign). RPBE met it. Trends between faces are barely tested. No measured case had a halogen, a precursor or a large ligand, or was on Mo or a silicide.", "In all 26 whole reactions that were checked against tabulated enthalpies (of metal halides, carbonyls and RuO₄), all four methods put the way from the gaseous precursor to the film too far uphill, by a mean 1.6 to 1.9 eV a molecule (47% to 57% of the mean size). Their spread doesn't show this error, and how it's shared among the steps is unknown.", "A random 162 steps were searched again on PET-MAD alone, about three times as hard and from another seed. In rev-vdW-DF2 its top was over 0.1 eV lower (about 14% of a typical barrier) in 24, and that much higher in 11. Only 10 of the lower ones were converged saddles that lead to the products, and those were at most 0.5 eV lower.", "As a test of the program alone, VASP made r²SCAN+rVV10 single points on the same structures for 1099 steps of smaller fragments without spin. Its barriers differed from our DFT code's by a mean 0.004 eV (0.6% of their mean size), and by at most 0.03."], "reaction_energy_eV": {"rev-vdW-DF2": -0.46, "r²SCAN+rVV10": -0.48, "optB88-vdW": -0.47, "RPBE": -0.58, "range": "0.12 eV, 24% of their mean size (0.02 eV without RPBE)", "signs": "agree"}, "in_rev-vdW-DF2": {"apart": {"Rh(CF3C(O)CC(CF3)O)(CO)2*": "Rh to 4 Rh; C to 2 Rh (×2); O to 1 Rh; C to 1 Rh (×2); O to 2 Rh", "Rh(CO)2*": "Rh to 4 Rh; C to 1 Rh (×2)", "CF3C(O)CC(CF3)O*": "O to 2 Rh (×2); C to 1 Rh (×2); C to 2 Rh"}, "at_the_top": {"bonds_to_the_slab_Å": {"Rh1–Rh(s)": [2.54, 2.62], "C2–Rh(s)": [2.05, 2.26], "C4–Rh(s)": [1.97], "O6–Rh(s)": [2.08, 2.22], "C7–Rh(s)": [2.32], "C8–Rh(s)": [2.01, 2.01], "C9–Rh(s)": [2.34], "O10–Rh(s)": [2.09, 2.18]}, "own_bonds_Å": {"Rh1–C2": 2.06, "C2–O3": 1.2, "Rh1–C4": 1.94, "C4–O5": 1.19, "O6–C7": 1.35, "C7–C8": 1.42, "C8–C9": 1.42, "C9–O10": 1.35, "C9–C11": 1.53, "C11–F12": 1.38, "C11–F13": 1.34, "C11–F14": 1.35, "C7–C15": 1.53, "C15–F16": 1.35, "C15–F17": 1.36, "C15–F18": 1.35}, "bader_charge_e": -1.52, "bader_charges_e": {"Rh1": 0.33, "C2": 0.71, "O3": -1.06, "C4": 0.79, "O5": -1.08, "O6": -0.98, "C7": 0.58, "C8": -0.2, "C9": 0.58, "O10": -0.98, "C11": 1.75, "F12": -0.64, "F13": -0.63, "F14": -0.61, "C15": 1.77, "F16": -0.63, "F17": -0.61, "F18": -0.63}, "work_function_eV": {"clean": 5.37, "with_it": 5.68}, "d_band_centre_of_the_bonded_atoms_when_clean_eV": -1.69, "largest_move_of_a_slab_atom_Å": 0.17, "wavenumbers_cm-1": "32i 33 44 49 51 53 66 71 74 90 133 149 150 150 160 185 187 197 270 277 302 305 339 353 360 389 392 397 440 457 477 487 493 515 550 577 595 617 666 673 733 806 1015 1040 1063 1082 1103 1114 1180 1192 1229 1477 1655 1760", "structure_Å": "Rh1 0.00 0.00 2.17; C2 -1.58 1.25 1.75; O3 -1.71 1.89 2.76; C4 -0.79 -1.76 1.96; O5 -1.22 -2.49 2.79; O6 4.05 -1.21 1.66; C7 4.52 0.02 1.97; C8 3.89 1.21 1.52; C9 3.29 2.41 1.97; O10 3.76 3.63 1.63; C11 2.46 2.47 3.24; F12 1.91 1.24 3.53; F13 1.45 3.35 3.17; F14 3.23 2.80 4.30; C15 5.40 0.03 3.21; F16 5.96 1.24 3.40; F17 4.66 -0.26 4.31; F18 6.39 -0.89 3.14; Rh(s) -0.17 -1.59 0.09; Rh(s) -0.17 1.28 -0.01; Rh(s) -2.82 1.17 0.11; Rh(s) 2.51 -1.50 0.08; Rh(s) 5.32 -1.56 0.04; Rh(s) 5.33 1.14 0.12; Rh(s) 2.43 1.23 0.13; Rh(s) 2.44 3.94 0.04; Rh(s) 5.26 3.88 0.06"}}, "notes": ["Whatever has over nine atoms other than H is in a wider cell than the rest. Each energy is taken against its own cell's clean slab."], "run_times": ["a search for a fragment's poses with the learned potential PET-MAD (143 atoms): 1,622 s on 16 vCPUs (AMD EPYC).", "a search for a step's saddles with the learned potential PET-MAD (143 atoms): 5,370 s on 16 vCPUs (Intel Xeon).", "rev-vdW-DF2 search for a saddle and its ends in our DFT code, with the learned potential PET-MAD choosing the steps, 3 runs (143 atoms): 793 to 9,005 s each on 16 vCPUs (AMD EPYC, Intel Xeon).", "rev-vdW-DF2 relaxation of a slab in our DFT code (125 atoms): 209 s on 16 vCPUs (Intel Xeon).", "a run of our DFT code that needed more memory, 2 runs (125 to 143 atoms): 278 to 912 s each on 16 vCPUs (AMD EPYC, Intel Xeon).", "rev-vdW-DF2 single point on a slab in our DFT code, with a search for lower electronic states, 2 runs (125 to 143 atoms): 658 to 1,073 s each on 32 vCPUs (Intel Xeon).", "r²SCAN+rVV10 single point on a slab in our DFT code, with a search for lower electronic states, 2 runs (125 to 143 atoms): 561 to 768 s each on 16 vCPUs (Intel Xeon).", "optB88-vdW single point on a slab in our DFT code, with a search for lower electronic states, 2 runs (125 to 143 atoms): 151 to 345 s each on 16 vCPUs (AMD EPYC, Intel Xeon).", "RPBE single point on a slab in our DFT code, with a search for lower electronic states, 2 runs (125 to 143 atoms): 158 to 285 s each on 16 vCPUs (Intel Xeon).", "rev-vdW-DF2 single point on a slab in our DFT code, with a search for lower electronic states (125 atoms): 210 s on 16 vCPUs (Intel Xeon).", "searches for saddles and their ends with a learned potential, and not DFT (143 atoms): 31 s on one shared H100.", "rev-vdW-DF2 force constants of an adsorbate by finite differences in our DFT code, 3 runs (143 atoms): 1,877 to 3,015 s each on 16 vCPUs (AMD EPYC, Intel Xeon)."]}